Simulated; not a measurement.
{"formula": "Sc12Co6Cu", "space_group": "Im-3", "property": "orbital make-up of the electronic states", "method": {"name": "r²SCAN, with Löwdin's projections of the states", "program": "our DFT code", "known_error": "In our tests on 61 crystals, our DFT code and VASP agreed within 0.05 eV on a centre and 1 point on a share nine times in ten, but another choice of orbitals often changes a share by 10 to 60% of itself, and typically moves a centre by 0.1 eV, or by 0.3 for an early metal's d and 0.7 for a metal's p."}, "notes": ["Our DFT code projects the states on free atoms' orbitals, made orthogonal by Löwdin's method, and our own script averages over energy, so counts and shares are approximate.", "A shell's centre is the mean energy of the middle 80% of its filled states, over all its element's atoms, and its marks are the means around their 10% and 90% points. Its count includes its share of the bonds, so a formally empty shell has one too.", "Energies are from the Fermi level, and states are counted down to −12 eV, or −17 for Sc 3d. A shell may have gaps between its marks, so its centre is a mean and needn't be a level. Weight in a distant band can pull a mark far out, and the centre too.", "Densities of states are of both spins, and are converged to about 5%, except beside narrow peaks and in dips. Those at the Fermi level are averaged over about 0.1 eV, so beside a steep edge they take in its tail.", "The rest of the states lies in shells that aren't named, such as most elements' outer s, or in no orbital, as between the atoms. Most metals' empty p shells aren't projected on, so their neighbours' counts and shares take in part of that weight.", "The d shell of Sc is wide enough to take in part of the neighbours' states, so its weight in the filled states and at the Fermi level can be too high.", "The remaining notes are on the crystal's structure and ground state.", "r²SCAN puts the magnetic metals Cr, Fe and Co too low in energy beside many of their compounds, so one that has been made can seem unstable, most of all where that element is among its competing phases.", "r²SCAN can give a metal moments that are too large, or that the real one lacks, and can choose the wrong order."], "structure": {"cell": {"a": 8.914}, "sites": [["Sc", "24g", 0, 0.195, 0.2939], ["Co", "12e", 0.12, 0, 0.5], ["Cu", "2a", 0, 0, 0]], "relaxed_in": "r²SCAN", "starting_structure": "a calculated one from the Alexandria database"}, "values": {"filled_shells": {"Sc 3d": {"electrons_per_atom": 1.9, "centre_eV": -1.46, "lower_mark_eV": -3.1, "upper_mark_eV": -0.2}, "Co 3d": {"electrons_per_atom": 8.0, "centre_eV": -1.93, "lower_mark_eV": -3.1, "upper_mark_eV": -0.8}, "Cu 3d": {"electrons_per_atom": 9.7, "centre_eV": -2.86, "lower_mark_eV": -3.0, "upper_mark_eV": -2.4}}, "states_at_the_fermi_level_per_eV_per_atom": 0.73, "mean_states_per_eV_per_atom_in_ranges_from_the_fermi_level": {"−1.5 to 0 eV": 1.15, "−0.3 to 0 eV": 0.89, "0 to 0.3 eV": 0.68, "0 to 1.5 eV": 1.09}, "shares_at_the_fermi_level_percent": {"Sc 3d": 60, "Co 3d": 21, "the rest": 19}, "states_at_the_fermi_level_per_eV_per_atom_of_its_element": {"Sc 3d": 0.69, "Co 3d": 0.49, "Cu 3d": 0.041}}, "ground_state": {"method": "r²SCAN", "program": "our DFT code", "energy_above_hull_meV_per_atom": 93, "magnetic_order": "ferrimagnetic"}, "notes_on_the_results": {"notes": ["Within 1.5 eV of the Fermi level the density of states, per eV and atom and averaged over about 0.1 eV, is highest (2.08) at −1.40 eV. Within 1.5 eV of the Fermi level it is lowest (0.66) at +0.15 eV."]}, "run_times": {"this_property": ["Our DFT code, r²SCAN single point with density of states (19 atoms, 6×6×6 k-mesh, 11×11×11 k-mesh for the density of states, spin-polarised): 2.9 min on 16 vCPUs (Intel Xeon)."]}}